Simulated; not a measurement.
{"formula": "ZrCu2As2", "space_group": "P-3m1", "property": "relaxed structure and formation energy", "method": {"name": "r²SCAN", "program": "dft", "known_error": "On compounds other than oxides and halides in our tests, it missed measured formation enthalpies by 0.06 eV per atom and volumes by 1.6% on average. Its competing phases and elements may have used any of our builds. Put on one zero, their energies agreed within 0.13 meV per atom in nine of ten, but about one magnetic run in fifty ended in another state."}, "notes": ["A learned potential took the relaxation's first steps, and DFT finished it. No distortion of lower symmetry was looked for, except any that an order of spins or orbitals brings, so the crystal may be unstable against one.", "The hull is built from a list of measured and predicted phases of these elements, in the same method. Most of those were relaxed by a learned potential and then loosely by DFT, which in a few left the potential's cell as it was.", "In our tests the cohesive energies of 22 transition metals missed by 0.4 eV per atom on average, and a compound carries its elements' errors in proportion.", "The states at the Fermi level are averaged over about 0.1 eV.", "The formation energy is relative to ω-Zr (lower in r²SCAN than its usual form), fcc Cu and black As (not its usual form).", "Our list of phases has no other structure of this formula, so none was compared."], "values": {"formation_energy_eV_per_atom": -0.577, "energy_above_hull_meV_per_atom": 0, "cohesive_energy_eV_per_atom": 4.42, "band_gap_eV": 0.0, "states_at_fermi_level_per_eV_per_atom": 0.12, "unenhanced_sommerfeld_coefficient_mJ_per_K2_per_mol_of_atoms": 0.29, "density_g_per_cm3": 7.14, "volume_Å3_per_atom": 17.12, "magnetic_order": "none", "dimensions_of_bonding": 3, "is_polar": false, "nearest_neighbours_Å": {"Cu–As": 2.39, "Zr–As": 2.77}, "neighbours": {"Zr": "6 As at 2.77 Å and 6 Cu at 3.23 Å [ZrAs₆ octahedron]", "Cu": "4 As (3 at 2.39 and 1 at 2.48 Å), 3 Cu at 2.88 Å and 3 Zr at 3.23 Å [CuAs₄ tetrahedron]", "As": "4 Cu (3 at 2.39 and 1 at 2.48 Å) and 3 Zr at 2.77 Å"}, "shortest_distances_of_other_pairs_Å": {"Zr–Zr": 3.95}, "lowest_mixture_of_other_formulas": [{"formula": "ZrAs2", "space_group": "Pnma", "share_of_atoms": 0.6, "formation_energy_eV_per_atom": -0.959, "structure_is_from": "the Materials Project"}, {"formula": "Cu", "share_of_atoms": 0.4}], "energy_above_that_mixture_meV_per_atom": -2}, "structure": {"cell": {"a": 3.947, "c": 6.345}, "sites": [["Zr", "1a", 0, 0, 0], ["Cu", "2d", "1/3", "2/3", 0.3609], ["As", "2d", "1/3", "2/3", 0.7512]], "relaxed_in": "r²SCAN", "before_relaxation": {"source": "a calculated one from the Alexandria database", "space_group": "P-3m1", "cell": {"a": 3.978, "c": 6.38}, "sites": [["Zr", "1a", 0, 0, 0], ["Cu", "2d", "1/3", "2/3", 0.358], ["As", "2d", "1/3", "2/3", 0.7513]]}}, "notes_on_the_results": {"notes": ["Through its 6 As, Zr shares edges with 6 Zr and 6 Cu, and corners with 12 Cu. Through its 4 As, Cu shares edges with 3 Zr and 3 Cu, and corners with 6 Zr and 6 Cu (Cu–As–Cu 112°).", "The relaxed crystal is itself among the listed phases, one built by analogy with a form of ZrCu₂P₂.", "No lower state came from starting with parallel spins.", "It has no gap, as the valence and conduction bands overlap, by at least 0.65 eV."]}, "run_times": {"relaxation_and_ground_state": ["The learned potential PET-MAD, first guess at the structure, which DFT may not use (5 atoms): 10 s on 4 vCPUs (AMD EPYC).", "r²SCAN single point, 5 runs (5 atoms): from 8 s (450 k-points, light settings) to 14 s (1,352 k-points) on 4 vCPUs (AMD EPYC), summing to 53 s.", "r²SCAN relaxation (5 atoms, 450 k-points, 6 steps): 16 s on 4 vCPUs (AMD EPYC).", "r²SCAN single point with band energies, 2 runs (5 atoms, 600 k-points): 10 s (bands at 33 k-points) and 18 s (bands at 323 k-points) on 4 vCPUs (AMD EPYC).", "r²SCAN single point with band energies (5 atoms, 600 k-points, bands at 1,006 k-points): 10 s on 16 vCPUs (AMD EPYC).", "Together these used 9.8 vCPU-minutes."]}}